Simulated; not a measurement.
{"formula": "ScPd8Cu2", "space_group": "C2/m", "property": "relaxed structure and formation energy", "method": {"name": "r²SCAN", "program": "dft", "known_error": "On alloys and other crystals with few anions or none in our tests, it missed measured formation enthalpies by 0.05 eV per atom and volumes by 1.5% on average. Its competing phases and elements may have used any of our builds. Put on one zero, their energies agreed within 0.13 meV per atom in nine of ten, but about one magnetic run in fifty ended in another state."}, "notes": ["A learned potential took the relaxation's first steps, and DFT finished it. No distortion of lower symmetry was looked for, except any that an order of spins or orbitals brings, so the crystal may be unstable against one.", "The hull is built from a list of measured and predicted phases of these elements, in the same method. Most of those were relaxed by a learned potential and then loosely by DFT, which in a few left the potential's cell as it was.", "In our tests the cohesive energies of 22 transition metals missed by 0.4 eV per atom on average, and a compound carries its elements' errors in proportion.", "The states at the Fermi level are averaged over about 0.1 eV.", "A label such as Pd1 counts that element's sites, in the structure's order.", "The formation energy is relative to hcp Sc (ferromagnetic in r²SCAN, unlike the real metal; the moments lower that metal by about 40 meV per Sc atom), fcc Pd (ferromagnetic in r²SCAN, unlike the real metal; the moments lower that metal by about 10 meV per Pd atom) and fcc Cu.", "Our list of phases has no other structure of this formula, so none was compared."], "values": {"formation_energy_eV_per_atom": -0.355, "energy_above_hull_meV_per_atom": 24, "cohesive_energy_eV_per_atom": 4.41, "band_gap_eV": 0.0, "states_at_fermi_level_per_eV_per_atom": 0.61, "unenhanced_sommerfeld_coefficient_mJ_per_K2_per_mol_of_atoms": 1.45, "density_g_per_cm3": 10.53, "volume_Å3_per_atom": 14.67, "magnetic_order": "none", "dimensions_of_bonding": 3, "is_polar": false, "nearest_neighbours_Å": {"Pd–Cu": 2.63, "Sc–Pd": 2.72}, "neighbours": {"Sc": "12 Pd at 2.72 to 2.80 Å [cuboctahedron]", "Pd1": "3 Cu (1 at 2.67 and 2 at 2.68 Å), 8 Pd at 2.72 to 2.86 Å and 1 Sc at 2.78 Å [cuboctahedron]", "Pd2": "3 Cu (1 at 2.66 and 2 at 2.81 Å), 8 Pd at 2.70 to 2.79 Å and 1 Sc at 2.72 Å [cuboctahedron]", "Pd3": "3 Cu (1 at 2.63 and 2 at 2.66 Å), 7 Pd at 2.72 to 2.82 Å and 2 Sc at 2.80 Å [cuboctahedron]", "Pd4": "1 Cu at 2.70 Å, 9 Pd at 2.73 to 2.82 Å and 2 Sc at 2.79 Å [cuboctahedron]", "Cu": "10 Pd at 2.63 to 2.81 Å and 2 Cu at 2.81 Å [cuboctahedron]"}, "shortest_distances_of_other_pairs_Å": {"Sc–Cu": 3.78, "Sc–Sc": 3.94}, "lowest_mixture_of_other_formulas": [{"formula": "PdCu", "space_group": "Pm-3m", "share_of_atoms": 0.364, "formation_energy_eV_per_atom": -0.124, "structure_is_from": "the Materials Project"}, {"formula": "ScPd5", "space_group": "Cmmm", "share_of_atoms": 0.364, "formation_energy_eV_per_atom": -0.607, "structure_is_from": "OQMD"}, {"formula": "ScPd8", "space_group": "I4/mmm", "share_of_atoms": 0.273, "formation_energy_eV_per_atom": -0.417, "structure_is_from": "Alexandria"}], "energy_above_that_mixture_meV_per_atom": 24}, "structure": {"cell": {"a": 13.814, "b": 3.945, "c": 6.193, "beta": 107.04}, "sites": [["Sc", "2a", 0, 0, 0], ["Pd", "4i", 0.0974, 0, 0.4622], ["Pd", "4i", 0.1828, 0, 0.9176], ["Pd", "4i", 0.358, 0, 0.8016], ["Pd", "4i", 0.4526, 0, 0.2713], ["Cu", "4i", 0.2727, 0, 0.3612]], "relaxed_in": "r²SCAN", "before_relaxation": {"source": "a calculated one from the Alexandria database", "space_group": "C2/m", "cell": {"a": 13.994, "b": 3.983, "c": 6.254, "beta": 106.69}, "sites": [["Sc", "2a", 0, 0, 0], ["Pd", "4i", 0.0968, 0, 0.4614], ["Pd", "4i", 0.1826, 0, 0.9167], ["Pd", "4i", 0.3586, 0, 0.8035], ["Pd", "4i", 0.4529, 0, 0.2715], ["Cu", "4i", 0.2726, 0, 0.3615]]}}, "notes_on_the_results": {"notes": ["The relaxed crystal is itself among the listed phases, one from Alexandria.", "No lower state came from starting with parallel or opposed spins."]}, "run_times": {"relaxation_and_ground_state": ["The learned potential PET-MAD, first guess at the structure, which DFT may not use (11 atoms): 14 s on 4 vCPUs (AMD EPYC).", "r²SCAN single point, 2 runs (11 atoms): 17 s (225 k-points, light settings) and 20 s (72 k-points, spin-polarised) on 4 vCPUs (AMD EPYC).", "r²SCAN single point, 10 runs (11 atoms): from 11 s to 17 s (both of those: 225 k-points, spin-polarised, light settings) on 16 vCPUs (AMD EPYC), summing to 2.2 min.", "r²SCAN relaxation (11 atoms, 240 k-points, 7 steps): 18 s on 16 vCPUs (AMD EPYC).", "r²SCAN single point with band energies (11 atoms, 336 k-points, bands at 404 k-points): 18 s on 16 vCPUs (AMD EPYC).", "Together these used 49 vCPU-minutes."]}}